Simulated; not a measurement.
{"formula": "V6FeSi", "space_group": "Pm-3", "property": "magnetic ground state among collinear orders", "method": {"name": "r²SCAN", "program": "dft", "known_error": "On metals of V to Ni other than oxides and halides in our tests, it told rightly whether a magnet has a net moment or is an antiferromagnet in 82 of 96, made strong magnets' net moments 14% too large on average, and gave moments to 13 of 22 that have no magnetic order. Its competing phases and elements may have used any of our builds. Put on one zero, their energies agreed within 0.13 meV per atom in nine of ten, but about one magnetic run in fifty ended in another state."}, "notes": ["The moments are spins alone, and a site's is that within a sphere whose radius is about 0.4 of its atom's shortest bond.", "r²SCAN puts the magnetic metals Cr, Fe and Co too low in energy beside many of their compounds, so one that has been made can seem unstable, most of all where that element is among its competing phases.", "Plain r²SCAN's moments in the antiferromagnetic metals that we tested were about right where the measured ones are large, but 1 to 2 μB too high where those are about 2 μB or less. Plain r²SCAN also gives moments, small or large, to many metals that have no magnetic order."], "caution": "Some of these results are doubtful; see the notes after them.", "structure": {"cell": {"a": 4.655}, "sites": [["V", "6f", 0.2461, 0, 0.5], ["Fe", "1a", 0, 0, 0], ["Si", "1b", 0.5, 0.5, 0.5]], "relaxed_in": "r²SCAN", "starting_structure": "a guess, made by putting other elements into a known structure and scaling its cell"}, "values": {"magnetic_order": "antiferromagnetic", "kind_of_order_is_decided_in_this_method": true, "net_moment_μB_per_formula_unit": 0.0, "site_moments_μB": {"Fe": [1.51, -1.51]}, "list_of_orders": [{"order": "the ground state's order (spins opposed in all of the Fe–Fe pairs at 4.66 Å)", "energy_meV_per_magnetic_atom": -7.3}, {"order": "spins opposed in 1/3 of the Fe–Fe pairs at 4.66 Å", "energy_meV_per_magnetic_atom": -6.3}, {"order": "parallel spins on Fe", "energy_meV_per_magnetic_atom": 0}, {"order": "no moments", "energy_meV_per_magnetic_atom": 30}]}, "ground_state": {"method": "r²SCAN", "program": "dft", "energy_above_hull_meV_per_atom": 17}, "notes_on_the_results": {"notes": ["By their coarse meshes of k-points, the list's energies can be several meV off.", "Spins are opposed in all of the Fe–Fe pairs at 4.65 Å and in none at 6.58 Å. The spins form alternating (111) layers, 2.7 Å apart.", "This is the lowest state found from 20 collinear starts. The list's distances and energies, per Fe, are from rougher runs with fewer k-points, on the structure relaxed from parallel spins. With the two compared states relaxed and with the full k-points, this state lies 5.0 meV per Fe below the state whose large Fe spins are parallel."]}}